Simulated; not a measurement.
{"formula": "InGaTe3", "space_group": "Cc", "property": "Seebeck coefficient against doping and temperature", "of": {"carriers": "holes"}, "method": {"name": "Boltzmann equation at a constant relaxation time, on HSE06's bands with spin–orbit coupling, as our own script fitted them to its levels and r²SCAN's", "program": "The DFT code and BoltzTraP2 26.3.1", "known_error": "In our tests on 16 doped crystals with gaps under 1 eV in r²SCAN, it missed 66 measured coefficients by 20 μV/K in the median, and nine in ten by under 70."}, "notes": ["Each mass is that of one parabolic band with as many holes and the same conductivity or Seebeck coefficient.", "The values without an axis are for grains of all orientations side by side. In so low a symmetry the axes are the conductivity's principal ones, which are found anew at each doping and temperature.", "While one sign of carrier conducts, the coefficient depends on how the relaxation time changes with energy, and not on its length. The second set of values has scattering in proportion to the density of states, which in doped crystals missed measurements by more, nearly always falling short, and sometimes had the wrong sign.", "Doping only moves the Fermi level in the static crystal's bands, which is crude at 10²¹ per cm³. Phonon drag and polarons are left out, and whether the crystal can be so doped or so heated isn't calculated.", "The remaining notes are on the crystal's structure and ground state.", "Without spin–orbit coupling, a narrow gap in r²SCAN+rVV10 of a compound of Sb, Te, Hg or Tl can be too wide as well as too narrow.", "With spin–orbit coupling a gap in r²SCAN+rVV10 is usually too narrow, so it needn't be nearer the real one than the gap without."], "structure": {"cell": {"a": 7.439, "b": 12.891, "c": 7.454, "beta": 110.14}, "sites": [["In", "4a", 0, 0.0895, 0], ["Ga", "4a", 0.0264, 0.2515, 0.5003], ["Te", "4a", 0.1097, 0.4162, 0.3521], ["Te", "4a", 0.1444, 0.2715, 0.8813], ["Te", "4a", 0.18, 0.085, 0.4014]], "relaxed_in": "r²SCAN+rVV10", "starting_structure": "a calculated one, made by putting other elements into a structure from the Materials Project or the Crystallography Open Database and relaxing it with the learned potential PET-OMat"}, "values": {"net_doping_per_cm3": [1e+18, 1e+19, 1e+20, 1e+21], "seebeck_coefficient_microvolt_per_K": {"300 K": [372, 191, 77, 32], "600 K": [499, 307, 153, 60], "900 K": [578, 388, 212, 84]}, "seebeck_coefficient_with_scattering_by_density_of_states_microvolt_per_K": {"300 K": [295, 117, 18, -4], "600 K": [403, 211, 62, 1], "900 K": [473, 280, 108, 10]}, "seebeck_coefficient_by_axis_microvolt_per_K": {"best conducting": {"300 K": [369, 187, 69, 30], "600 K": [487, 294, 138, 56], "900 K": [563, 370, 196, 78]}, "second": {"300 K": [372, 195, 90, 39], "600 K": [515, 324, 171, 70], "900 K": [598, 406, 228, 96]}, "third": {"300 K": [384, 207, 99, 28], "600 K": [535, 344, 188, 58], "900 K": [612, 428, 247, 86]}}, "conductivity_over_relaxation_time_1e18_per_ohm_m_s": {"300 K": [0.084, 0.78, 5.3, 34], "600 K": [0.062, 0.6, 4.9, 32], "900 K": [0.049, 0.48, 4.3, 29]}, "conductivity_over_relaxation_time_by_axis_1e18_per_ohm_m_s": {"best conducting": {"300 K": [0.18, 1.6, 11, 52], "600 K": [0.12, 1.2, 9.2, 49], "900 K": [0.093, 0.91, 7.8, 45]}, "second": {"300 K": [0.045, 0.41, 3.1, 26], "600 K": [0.035, 0.34, 3.0, 24], "900 K": [0.03, 0.3, 2.8, 22]}, "third": {"300 K": [0.029, 0.28, 2.4, 25], "600 K": [0.026, 0.26, 2.5, 23], "900 K": [0.025, 0.25, 2.4, 21]}}, "undoped_seebeck_coefficient_microvolt_per_K": {"600 K": -132, "900 K": -157}, "undoped_seebeck_coefficient_with_scattering_by_density_of_states_microvolt_per_K": {"600 K": 418, "900 K": 203}, "undoped_seebeck_coefficient_by_axis_microvolt_per_K": {"best conducting": {"600 K": -83, "900 K": -191}, "second": {"600 K": -338, "900 K": -162}, "third": {"600 K": 3, "900 K": -41}}, "undoped_conductivity_over_relaxation_time_1e18_per_ohm_m_s": {"600 K": 5.6e-05, "900 K": 0.005}, "undoped_conductivity_over_relaxation_time_by_axis_1e18_per_ohm_m_s": {"best conducting": {"600 K": 9.9e-05, "900 K": 0.0085}, "second": {"600 K": 4.2e-05, "900 K": 0.0039}, "third": {"600 K": 2.9e-05, "900 K": 0.0027}}, "undoped_carriers_of_each_sign_per_cm3": {"600 K": 420000000000000.0, "900 K": 4.4e+16}, "fermi_level_below_the_valence_band_top_eV": {"300 K": [-0.04, 0.03, 0.14, 0.41], "600 K": [-0.16, -0.04, 0.12, 0.39], "900 K": [-0.32, -0.13, 0.07, 0.37]}, "conductivity_mass_in_electron_masses": {"300 K": [0.33, 0.36, 0.53, 0.82], "600 K": [0.46, 0.47, 0.57, 0.88], "900 K": [0.57, 0.58, 0.65, 0.96]}, "seebeck_mass_in_electron_masses": {"300 K": [0.39, 0.41, 0.58, 1.1], "600 K": [0.52, 0.54, 0.68, 1.0], "900 K": [0.67, 0.68, 0.77, 0.99]}, "highest_power_factor_over_relaxation_time_1e10_W_per_m_K2_s": {"300 K": 4.4, "600 K": 14, "900 K": 25}, "doping_at_that_power_factor_per_cm3": {"300 K": 4e+20, "600 K": 4e+20, "900 K": 4e+20}, "seebeck_coefficient_at_that_power_factor_microvolt_per_K": {"300 K": 53, "600 K": 94, "900 K": 128}, "with_a_coefficient_of_at_least_100_microvolt_per_K": {"highest_power_factor_over_relaxation_time_1e10_W_per_m_K2_s": {"300 K": 3.2, "600 K": 14}, "doping_at_that_power_factor_per_cm3": {"300 K": 3e+19, "600 K": 3e+20}, "seebeck_coefficient_at_that_power_factor_microvolt_per_K": {"300 K": 120, "600 K": 101}}, "gap_of_these_bands_eV": 1.18}, "ground_state": {"method": "r²SCAN+rVV10", "program": "dft", "energy_above_hull_meV_per_atom": 3, "magnetic_order": "none"}, "notes_on_the_results": {"notes": ["The bands are r²SCAN's, corrected by a fit to HSE06's own levels at 38 k-points. Near the edges the fit misses a point that is left out of it by about 5 meV, on average.", "The bands have a gap of 1.18 eV, against a gap of 0.83 eV in r²SCAN with spin–orbit coupling.", "Within 0.3 eV of their top, the valence bands have maxima at Γ (one valley) and at Γ (one valley, 0.20 eV lower).", "The sums count the calculated bands' states within 1.2 eV of the band edges, with BoltzTraP2's limit on the Fermi function's argument (fd._FD_XMAX) set to 60. For the second set, our script finds the mean squared velocity at each energy in bins of 0.005 meV, on up to eight randomly shifted k-meshes.", "BoltzTraP2 interpolated the bands from 462 k-points that symmetry leaves distinct, and misses further points near the edges by about 1 meV. As a check, the sums were repeated with those further points in the interpolation, with other random shifts. That changes the given tables of Seebeck coefficients and conductivities by 4% or less, with a coefficient's size taken as at least 86 μV/K and at most 500.", "The undoped values hang on the gap, and the coefficient above all on the assumption that electrons and holes have the same relaxation time. At 600 and 900 K the two sets disagree even in its sign, so the bands alone don't settle it. At 600 and 900 K they hold only for a perfect crystal, since a real one's defects can outnumber so few carriers. At 300 K so few carriers cross the gap that they aren't given.", "The highest power factor is sought among the dopings of 10¹⁷ to 10²¹ per cm³ that give the coefficient the carriers' own sign, and leave the Fermi level within 0.5 eV of the gap. At 300 and 600 K its coefficient is under 100 μV/K in size, so the carriers' own conduction of heat would leave a poor thermoelectric."]}, "run_times": {"this_property": ["r²SCAN single point, 2 runs (10 atoms): 10 s (3×3×3 k-mesh) and 31 s (5×5×5 k-mesh) on 4 vCPUs.", "r²SCAN single point with band energies (10 atoms, 3×3×3 k-mesh, bands at 77 k-points): 15 s on 16 vCPUs (AMD EPYC).", "r²SCAN single point with band energies (10 atoms, 3×3×3 k-mesh, bands at 24 k-points): 23 s on 4 vCPUs (AMD EPYC).", "r²SCAN+SOC single point with band energies, 10 runs (10 atoms, 3×3×3 k-mesh): from 14 s (bands at 4 k-points) to 63 s (bands at 88 k-points) on 16 vCPUs (AMD EPYC), summing to 6.7 min.", "Gaussian-process model of a hybrid's correction to the bands, 3 runs: 4 s each on 4 vCPUs (Intel Xeon), summing to 12 s.", "HSE06+SOC single point with band energies, 3 runs (10 atoms, 18 k-points, light settings): from 1.8 min (bands at 9 k-points) to 2.2 min (bands at 12 k-points) on 32 vCPUs (AMD EPYC), summing to 6.0 min.", "BoltzTraP2, band interpolation and Boltzmann transport, 2 runs (10 atoms, 16 bands): 57 s (462 irreducible k-points) and 63 s (498 irreducible k-points) on 4 vCPUs (Intel Xeon).", "BoltzTraP2, band interpolation and search for valleys (10 atoms, 16 bands, 462 irreducible k-points): 16 s on 4 vCPUs (Intel Xeon).", "Together these used 5.3 vCPU-hours."]}}